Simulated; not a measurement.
{"formula": "RbLiF3", "space_group": "P2_1/c", "property": "refractive index and optical absorption", "method": {"name": "r²SCAN by independent particles, moved to HSE06's gap, without excitons, local fields, phonons or spin–orbit coupling", "program": "dft", "known_error": "In our tests on 54 crystals with direct gaps over 1.2 eV, it missed the refractive index measured below the gap by 3% on average, while Abbe numbers were about a quarter too high, and absorption near the edge was often only half the measured."}, "notes": ["The onsets share the error of HSE06's gap. In our tests on 150 semiconductors to which it gave 1 to 4 eV, HSE06 missed the measured gap by 0.3 eV on average, and was up to about 1 eV too narrow in ionic ones.", "The remaining notes are on the crystal's structure and ground state.", "The gap of a halide in r²SCAN is typically 25 to 35% too narrow, by our tests."], "structure": {"cell": {"a": 7.386, "b": 5.969, "c": 7.811, "beta": 119.2}, "sites": [["Rb", "4e", 0.221, 0.2443, 0.1041], ["Li", "4e", 0.1704, 0.7415, 0.8316], ["F", "4e", 0.0102, 0.0003, 0.7523], ["F", "4e", 0.2598, 0.7337, 0.622], ["F", "4e", 0.4364, 0.5843, 0.0379]], "relaxed_in": "r²SCAN", "starting_structure": "a calculated one from the Alexandria database"}, "values": {"refractive_index_at_long_wavelengths": 1.86, "electronic_permittivity": 3.47, "refractive_index_at_589_nm": 2.28, "refractive_index_at_589_nm_by_polarisation": {"at 50° from c": 1.4, "along b": 2.22, "at 20° from a": 2.96}, "birefringence_at_long_wavelengths": 0.881, "birefringence_at_589_nm": 1.563, "abbe_number": null, "onset_of_direct_absorption_at_1_per_μm_eV": 2.69, "onset_above_band_gap_eV": 0.01, "onset_of_direct_absorption_at_10_per_μm_eV": 2.69, "direct_absorption_at_589_nm_per_μm": 0, "efficiency_of_an_ideal_solar_cell_0.5_μm_thick_by_direct_absorption_percent": 8.9}, "ground_state": {"method": "r²SCAN", "program": "dft", "energy_above_hull_meV_per_atom": 68, "magnetic_order": "none"}, "notes_on_the_results": {"notes": ["Every transition is moved up by 1.01 eV, which makes the least direct gap 2.69 eV, as in HSE06. That is also its band gap, to within 0.02 eV.", "The transition across r²SCAN's least direct gap, at Γ, is weak: its Kane energy 2|p|²/m is 0.28 eV, as a mean over polarisations. Several states lie at each end, and the Kane energy is summed over those at one end. No transition at that point up to 3.0 eV higher has a mean Kane energy of 1 eV. But absorption is strong just above that gap, so the transition across the least direct gap doesn't describe the edge.", "Some polarisation reaches 1 per μm at 2.69 eV, and at 2.88 eV all of them do, a spread of 0.18 eV. The first polarisation lies at 18° from a and the last at 51° from c, 87° apart.", "Up to 10 eV, the mean ε₂, smoothed by 0.1 eV, has peaks of 14 at 2.8 eV, 0.11 at 4.8 eV and 0.74 at 8.4 eV.", "The mean index rises by 0.9573 from 656 to 486 nm, for an Abbe number of 1.3, which doesn't count, since the crystal absorbs at or near those wavelengths.", "Sunlight (AM1.5G) offers 4.2 mA/cm² above the band gap of 2.68 eV, of which a film 500 nm thick on a mirror, with no reflection at its front, absorbs 4.1. With only the radiative loss of a perfect absorber with that gap, a film's efficiency would be 8.9%."]}, "run_times": {"this_property": ["HSE06 single point with band energies (20 atoms, 36 k-points, bands at 7 k-points): 25 s on 16 vCPUs (Intel Xeon).", "r²SCAN single point with independent-particle optics (20 atoms, 60 k-points, 30-point k-mesh for the optics, 129 bands, k·p interpolation between the k-points): 47 s on 4 vCPUs (Intel Xeon).", "r²SCAN single point with independent-particle optics (20 atoms, 60 k-points, 1 k-point for the optics, 30 empty bands): 28 s on 4 vCPUs (Intel Xeon).", "Together these used 12 vCPU-minutes."]}}